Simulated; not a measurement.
{"formula": "Y2AgNpO8", "space_group": "C2/m", "property": "band gap", "method": {"name": "HSE06, without phonons or spin–orbit coupling, but for the values that name the coupling", "program": "dft", "known_error": "In our three tests on gaps that end in an empty f level, HSE06 without spin–orbit coupling lay 0 to 1.1 eV above the measured optical gap."}, "notes": ["The change that spin–orbit coupling makes to the gap is from HSE06 made self-consistent with it.", "Coordinates of k are in the reciprocal axes of the conventional cell."], "caution": "Some of these results are doubtful; see the notes after them.", "structure": {"cell": {"a": 7.295, "b": 6.758, "c": 7.069, "beta": 97.31}, "sites": [["Ag", "2a", 0, 0, 0], ["Y", "4i", 0.4641, 0, 0.2348], ["Np", "2c", 0, 0, 0.5], ["O", "4g", 0, 0.2958, 0], ["O", "4h", 0, 0.2944, 0.5], ["O", "4i", 0.1596, 0, 0.2525], ["O", "4i", 0.2119, 0, 0.6767]], "relaxed_in": "r²SCAN", "starting_structure": "a calculated one from the Alexandria database"}, "values": {"band_gap_eV": 2.21, "gap_type": "indirect", "valence_top_at": "zone-boundary point k = (1, 0, 0)", "conduction_bottom_at": "zone-boundary point k = (1, 0, −0.5)", "least_direct_gap_eV": 2.25, "least_direct_gap_at": "zone-boundary point k = (1, 0, −0.5)", "band_gap_with_spin_orbit_eV": 2.19, "least_direct_gap_with_spin_orbit_eV": 2.24}, "ground_state": {"method": "r²SCAN", "program": "dft", "energy_above_hull_meV_per_atom": 80, "band_gap_eV": 0.99, "band_gap_with_spin_orbit_eV": 0.85, "magnetic_order": "none"}, "run_times": {"this_property": ["HSE06 single point with band energies, 2 runs (12 atoms): 43 s (30 k-points, bands at 1 k-point) and 1.8 min (96 k-points, bands at 3 k-points) on 16 vCPUs (Intel Xeon).", "HSE06+SOC single point with band energies (12 atoms, 30 k-points, bands at 1 k-point): 2.2 min on 16 vCPUs (Intel Xeon).", "Together these used 76 vCPU-minutes."]}}